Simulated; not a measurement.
{"formula": "MgMo2O4", "space_group": "Fd-3m", "property": "relaxed structure and formation energy", "method": {"name": "r²SCAN+U (U = 2.7 eV on Mo)", "program": "our DFT code", "known_error": "On oxides and halides with a U in our tests, it missed measured formation enthalpies by 0.03 eV per atom and volumes by 1% on average."}, "notes": ["The hull is built from a list of measured and predicted phases of these elements, in the same method. Most of those were relaxed by a learned potential and then loosely by DFT, which in a few left the potential's cell as it was.", "The energies of the metals with a U, and of O₂, F₂ and Cl₂, each have a shift that is fitted to measured formation enthalpies.", "The formation energy is relative to hcp Mg, Mo's fitted energy and O₂'s fitted energy.", "Its gap is called direct or indirect in the zone of the magnetic cell, which is twice as large as the crystal's primitive cell and folds its bands.", "The gap in r²SCAN+U may be too narrow, but a U on Mo or W can also open a gap in a crystal that is really a metal.", "r²SCAN+U can choose the wrong magnetic order, or give one to a crystal that really has none.", "In r²SCAN+U, our DFT code puts Mo₂O₃, of which our lists have no measured sample, 0.2 eV per Mo below a mixture of Mo and MoO₂, while VASP, whose U acts on differently defined d orbitals, puts it 0.1 above. So the energy of a reaction in which trivalent Mo changes its valence is unsure by a few tenths of an eV per Mo, which can bear on the energy above the hull."], "caution": "Some of these results are doubtful; see the notes after them.", "values": {"formation_energy_eV_per_atom": -2.25, "energy_above_hull_meV_per_atom": 0, "band_gap_eV": 3.2, "gap_is_direct": false, "least_direct_gap_eV": 3.35, "density_g_per_cm3": 5.49, "volume_Å3_per_atom": 12.1, "magnetic_order": "antiferromagnetic", "kind_of_order_is_decided_in_this_method": true, "net_moment_μB_per_formula_unit": 0.0, "dimensions_of_bonding": 3, "is_polar": false, "nearest_neighbours_Å": {"Mg–O": 1.99, "Mo–O": 2.15}, "neighbours": {"Mg": "4 O at 1.99 Å [MgO₄ tetrahedron]", "Mo": "6 O at 2.15 Å [MoO₆ octahedron]", "O": "1 Mg at 1.99 Å and 3 Mo at 2.15 Å"}, "shortest_distances_of_other_pairs_Å": {"Mo–Mo": 3.11, "Mg–Mo": 3.64, "Mg–Mg": 3.8}, "lowest_mixture_of_other_formulas": [{"formula": "Mo2O3", "space_group": "R-3c", "share_of_atoms": 0.714, "formation_energy_eV_per_atom": -1.926, "structure_is_by_analogy": true}, {"formula": "MgO", "space_group": "Fm-3m", "share_of_atoms": 0.286, "formation_energy_eV_per_atom": -3.047, "structure_is_from": "the Materials Project"}], "energy_above_that_mixture_meV_per_atom": -4}, "structure": {"origin_choice": 2, "cell": {"a": 8.783}, "sites": [["Mg", "8a", 0.125, 0.125, 0.125], ["Mo", "16d", 0.5, 0.5, 0.5], ["O", "32e", 0.2558, 0.2558, 0.2558]], "relaxed_in": "r²SCAN+U (U = 2.7 eV on Mo)", "before_relaxation": {"source": "a calculated one from the Materials Project", "space_group": "Fd-3m", "origin_choice": 2, "cell": {"a": 8.99}, "sites": [["Mg", "8a", 0.125, 0.125, 0.125], ["Mo", "16d", 0.5, 0.5, 0.5], ["O", "32e", 0.257, 0.257, 0.257]]}}, "notes_on_the_results": {"notes": ["DFT reaches this structure both by itself and after a learned potential has taken the relaxation's first steps. No distortion of lower symmetry was looked for, except any that an order of spins or orbitals brings, so the crystal may be unstable against one.", "Another structure of this formula, one from the Materials Project in space group P1, lies 44 meV per atom above the crystal.", "In its magnetic order, a distortion strains the crystal by up to 0.9% and shifts atoms by up to 0.04 Å, which is averaged out in the structure that is given.", "Occupations of the d shells' natural orbitals, out of 1 for each spin, with U = 2.7 eV on Mo: Mo, majority 0.98 × 2, 0.97, 0.30 × 2 and minority 0.26, 0.25, 0.12 × 2, 0.11.", "A U works against bonds between atoms of Mo or W, and favours moments in their place: in our tests with r²SCAN, it removed the pairs of MoO₂'s measured structure, and took the real La₂Mo₂O₇ from 9 to 67 meV per atom above the hull. Here such atoms have moments and lie near enough to bond, so those moments, the structure and any gap may be false, and the crystal may seem more stable than it is."]}, "run_times": {"relaxation_and_ground_state": ["Our DFT code, r²SCAN+U single point, 10 runs: from 4 s (14 atoms, 4×4×4 k-mesh, light settings) to 75 s (28 atoms, 32 k-points, spin-polarised, light settings) on 4 vCPUs, summing to 3.8 min.", "Our DFT code, r²SCAN+U single point, 2 runs (28 atoms, 108 k-points, spin-polarised): 29 to 34 s each on 16 vCPUs (AMD EPYC).", "Our DFT code, r²SCAN+U relaxation, 2 runs (14 atoms, spin-polarised): 21 s (3×3×3 k-mesh, 4 steps) and 54 s (4×4×4 k-mesh, 7 steps) on 4 vCPUs (AMD EPYC).", "Our DFT code, r²SCAN+U relaxation, 3 runs (28 atoms, 36 k-points, spin-polarised): from 56 s (6 steps) to 3.0 min (9 steps) on 16 vCPUs, summing to 5.1 min.", "Our DFT code, r²SCAN+U single point with band energies, 3 runs (28 atoms, 108 k-points, spin-polarised): from 15 s (bands at 7 k-points) to 61 s (bands at 19 k-points) on 16 vCPUs (AMD EPYC), summing to 2.2 min.", "Together these used 2.5 vCPU-hours."]}}